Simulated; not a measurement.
{"formula": "MgCuSi2As4", "space_group": "I-4", "property": "optical response and colour of a metal", "method": {"name": "r²SCAN", "program": "dft", "known_error": "In our tests on 21 metals, its reflectance near 633 nm missed the measured one by 4 percentage points in the median, but by 19 to 28 in copper, TiN and AuAl₂, and in an earlier test by 38 in VN."}, "notes": ["The spectrum is that of independent particles, without local fields or spin–orbit coupling. The free electrons' damping isn't calculated, but taken as 0.1 eV. The transitions between bands are smeared by 0.1 eV, and their lifetimes, which would smooth peaks and dips, are left out.", "A reflectance is a flat surface's at normal incidence, and the colour is that of its mirror reflection in daylight. They and ε are means over polarisations. The film is free-standing and has that mean ε, and the sunlight is AM1.5G. The sphere is far smaller than the wavelength, and a value for a range is a mean over photon energy.", "The lowest plasmon is taken as the first energy at which ε₁ rises through zero with an ε₂ under 2, or under 5 if that zero is sharp. The strongest peak of energy loss can lie far higher. Over 8 eV ε₁ often grazes zero, so the plasmon can be many eV wide, and another zero could have counted. Its energy hasn't been tested against measurement."], "structure": {"cell": {"a": 5.755, "c": 10.575}, "sites": [["Mg", "2a", 0, 0, 0], ["Cu", "2c", 0, 0.5, 0.25], ["Si", "2b", 0, 0, 0.5], ["Si", "2d", 0, 0.5, 0.75], ["As", "8g", 0.2315, 0.2354, 0.6331]], "relaxed_in": "r²SCAN", "starting_structure": "a calculated one from the Open Quantum Materials Database"}, "values": {"unscreened_plasma_energy_of_free_electrons_eV": 2.54, "polarisation_of_plasmon_and_onset": "none, as they are those of the mean ε", "lowest_plasmon_eV": 16.72, "interband_onset_eV": null, "reflectance_percent": {"450 nm": 38, "550 nm": 31, "633 nm": 25, "650 nm": 24}, "permittivity_at_633_nm": {"ε1": 8.5, "ε2": 1.7}, "interband_ε2": {"0.5 eV": 27, "0.75 eV": 7.7, "1 eV": 6.2, "1.25 eV": 3.9, "1.5 eV": 2.1, "2 eV": 1.6, "3 eV": 10, "5 eV": 11}, "colour_CIELAB": {"L*": 62, "a*": -3, "b*": -9, "C*": 10}, "sunlight_absorbed_by_an_opaque_piece_percent": 67, "daylight_through_a_10_nm_film_percent": 60, "width_of_hyperbolic_range_eV": 0.0, "absorption_of_a_small_sphere_in_water_um2_per_um3": {"400 to 700 nm": 5.4, "700 to 1350 nm": 8.9}, "mean_interband_ε2_from_800_to_2500_nm": 7.4}, "ground_state": {"method": "r²SCAN", "program": "dft", "energy_above_hull_meV_per_atom": 67, "magnetic_order": "none"}, "notes_on_the_results": {"notes": ["The free electrons' plasma energy is 2.54 eV (2.5 across c and 2.6 along c). The mean ε₁ first rises through zero at 0.99 eV, but with an ε₂ of 6.8 that is too damped to count as a plasmon. The lowest zero that is sharp, or has little loss, is the plasmon at 16.72 eV.", "Up to 8 eV, the mean ε₂ of the transitions between bands has a local peak of 14 at 3.8 eV. It is already over 1 at 0.3 eV, the lowest energy that is looked at, so no onset is given. A clear window, in which it stays under 1 just above the plasmon, is looked for only where the plasmon lies under 5 eV.", "Between 0.5 and 5 eV, a small sphere of it in water absorbs with its most prominent peak at 0.87 eV, where its cross-section for each volume is 16 μm² per μm³ and ε is −2.9 + 4.9i for the polarisation that absorbs most. By 5 eV that cross-section has risen further, to 41. The sphere's plasmon needs ε₁ near −3.5 and a small ε₂.", "From 0.95 eV to 1.32 eV, ε₁ is negative for one polarisation and positive for another. But to count as hyperbolic it has to be larger in size than ε₂ in both, and no such range is 0.05 eV wide. Within that stretch it comes nearest at 1.20 eV, where ε is 1.9 + 4.8i across c and −1.7 + 5.9i along c."]}, "run_times": {"this_property": ["r²SCAN single point with independent-particle optics (8 atoms, 432 k-points, 99 bands, k·p interpolation between the k-points): 2.1 min on 4 vCPUs (Intel Xeon)."]}}